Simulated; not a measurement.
{"formula": "Sc3MoO7", "space_group": "C222_1", "property": "refractive index and optical absorption", "method": {"name": "r²SCAN+U by independent particles, moved to HSE06's gap, without excitons, local fields, phonons or spin–orbit coupling", "program": "dft", "known_error": "We have no test on magnets, and in our tests on 54 other crystals with direct gaps over 1.2 eV, it missed the refractive index measured below the gap by 3% on average."}, "notes": ["Those differ slightly, which adds to the error of any difference between the runs, and can by itself fail a check.", "In a magnet one shift for all transitions is crude, and those within an ion's own shell, which colour many such crystals, are missing.", "The onsets share the error of HSE06's gap. In our one test on a magnet of a 4d or 5d metal HSE06's gap was about 2 eV wider than the measured one, and in 44 magnetic insulators of 3d metals it missed by 0.7 eV on average.", "The remaining notes are on the crystal's structure and ground state.", "The gap in r²SCAN+U may be too narrow, but a U on Mo or W can also open a gap in a crystal that is really a metal.", "r²SCAN+U can choose the wrong magnetic order, or give one to a crystal that really has none.", "A U can give moments to a compound with one d electron that really has none, as it does the metal SrVO₃, and VO₂, whose ions really pair."], "caution": "Some of these results are doubtful; see the notes after them.", "structure": {"cell": {"a": 7.177, "b": 9.969, "c": 7.013}, "sites": [["Sc", "4a", 0.0437, 0, 0], ["Sc", "8c", 0.2298, 0.2653, 0.7571], ["Mo", "4a", 0.5055, 0, 0], ["O", "4b", 0, 0.1299, 0.25], ["O", "4b", 0, 0.5872, 0.25], ["O", "4b", 0, 0.8596, 0.25], ["O", "8c", 0.188, 0.3685, 0.0436], ["O", "8c", 0.2114, 0.3763, 0.4702]], "relaxed_in": "r²SCAN+U (U = 2.7 eV on Mo)", "starting_structure": "a calculated one from the Alexandria database"}, "values": {"refractive_index_at_long_wavelengths": 2.3, "electronic_permittivity": 5.28, "refractive_index_at_589_nm": 2.35, "refractive_index_at_589_nm_by_polarisation": {"along a": 2.42, "along b": 2.38, "along c": 2.23}, "birefringence_at_long_wavelengths": 0.136, "birefringence_at_589_nm": 0.186, "abbe_number": null, "onset_of_direct_absorption_at_1_per_μm_eV": 1.87, "onset_above_band_gap_eV": 0.59, "onset_of_direct_absorption_at_10_per_μm_eV": 3.53, "direct_absorption_at_589_nm_per_μm": 0.76, "efficiency_of_an_ideal_solar_cell_0.5_μm_thick_by_direct_absorption_percent": 12.2}, "ground_state": {"method": "r²SCAN+U", "program": "dft", "energy_above_hull_meV_per_atom": 78, "magnetic_order": "ferromagnetic", "kind_of_order_is_decided_in_this_method": false}, "notes_on_the_results": {"notes": ["Every transition is moved up by 0.29 eV, which makes the least direct gap 1.60 eV, as in HSE06. The band gap in HSE06 is 1.28 eV, and without phonons nothing is absorbed between the two.", "The transition across r²SCAN+U's least direct gap, at Γ, is weak: its Kane energy 2|p|²/m is 0.01 eV, as a mean over polarisations (0.00 along a, 0.04 along b and 0.00 along c). The first transition at that point whose mean Kane energy is 1 eV or more lies 1.68 eV higher.", "Some polarisation reaches 1 per μm at 1.85 eV, and at 1.95 eV all of them do, a spread of 0.10 eV. By axis, it is first reached at 1.85 eV along a, 1.85 eV along b and 1.95 eV along c.", "Up to 9 eV, the mean ε₂, smoothed, has peaks of 0.39 at 2.0 eV, 7.0 at 6.9 eV and 7.8 at 8.6 eV.", "Light of 589 nm lies above the direct gap, so the index there is the real part of a complex one, which we haven't tested and which can change fast with the wavelength. The mean index rises by 0.0074 from 656 to 486 nm, for an Abbe number of 182.5, which doesn't count, since the crystal absorbs at or near those wavelengths.", "Sunlight (AM1.5G) offers 36.3 mA/cm² above the band gap of 1.28 eV, of which a film 500 nm thick on a mirror, with no reflection at its front, absorbs 13.8 by direct transitions. With only the radiative loss of a perfect absorber with that gap, a film's efficiency would be 12.2%. With so indirect a gap a real film also absorbs with a phonon's help, as silicon does, and could be far more efficient.", "HSE06 can hold up moments and open a false gap in a compound of a 4d or 5d metal that is really a metal, as many ruthenates and molybdates are.", "The remaining notes are on the crystal's structure and ground state.", "The magnetic order is undecided, since the lowest states are too close to rank with confidence.", "The gap depends on the order: in r²SCAN+U and on the same k-points, another state, with opposed spins and no net moment, has a gap that is 0.27 eV wider."]}, "run_times": {"this_property": ["HSE06 single point with band energies (22 atoms, 32 k-points, bands at 1 k-point, spin-polarised): 92 s on 16 vCPUs (AMD EPYC).", "PBEsol+U single point, 2 runs (22 atoms, 8 k-points, spin-polarised): 9 to 10 s each on 4 vCPUs (Intel Xeon).", "PBEsol+U search for the lowest filling of the orbitals (22 atoms, 8 k-points, spin-polarised, light settings): 67 s on 4 vCPUs (Intel Xeon).", "HSE06 single point with band energies (22 atoms, 32 k-points, bands at 1 k-point, spin-polarised): 2.6 min on 16 vCPUs (AMD EPYC).", "r²SCAN+U single point with independent-particle optics, 2 runs (22 atoms, 6×6×6 k-mesh, spin-polarised): 80 s (1 k-point for the optics, 68 empty bands) and 15 min (99 empty bands) on 16 vCPUs (AMD EPYC).", "Together these used 5.5 vCPU-hours."]}}